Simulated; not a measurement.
{"formula": "SrAgScTe3", "space_group": "Pnma", "property": "relaxed structure and formation energy", "method": {"name": "r²SCAN+rVV10", "program": "dft"}, "notes": ["A learned potential took the relaxation's first steps, and DFT finished it. No distortion of lower symmetry was looked for, except any that an order of spins or orbitals brings, so the crystal may be unstable against one.", "The values with spin–orbit coupling rest on a further run, with no atom moved. All the others leave it out.", "The hull is built from a list of measured and predicted phases of these elements, in the same method. Most of those were relaxed by a learned potential and then loosely by DFT, which in a few left the potential's cell as it was.", "In our tests the cohesive energies of 22 transition metals missed by 0.4 eV per atom on average, and a compound carries its elements' errors in proportion.", "A label such as Te1 counts that element's sites, in the structure's order.", "Our list of phases has no other structure of this formula, so none was compared.", "r²SCAN+rVV10 puts Cu's and Ag's filled d levels too high, so such a compound's gap is typically 0.6 to 1.1 eV too narrow, and can close.", "With spin–orbit coupling a gap in r²SCAN+rVV10 is usually too narrow, so it needn't be nearer the real one than the gap without."], "caution": "Some of these results are doubtful; see the notes after them.", "values": {"formation_energy_eV_per_atom": -1.317, "energy_above_hull_meV_per_atom": 0, "cohesive_energy_eV_per_atom": 4.12, "band_gap_eV": 0.73, "gap_is_direct": true, "least_direct_gap_eV": 0.73, "density_g_per_cm3": 5.94, "volume_Å3_per_atom": 29.04, "magnetic_order": "none", "formation_energy_with_spin_orbit_eV_per_atom": -1.309, "band_gap_with_spin_orbit_eV": 0.57, "least_direct_gap_with_spin_orbit_eV": 0.57, "dimensions_of_bonding": 3, "is_polar": false, "nearest_neighbours_Å": {"Ag–Te": 2.8, "Sc–Te": 2.91, "Sr–Te": 3.3}, "neighbours": {"Ag": "4 Te (1 at 2.80, 2 at 2.85 and 1 at 2.92 Å), 2 Ag at 2.90 Å and 2 Sc at 3.49 Å [AgTe₄ tetrahedron, angles 98 to 120°]", "Sr": "7 Te at 3.30 to 3.77 Å and 1 Ag at 3.67 Å [1 more Te at 4.24 Å]", "Sc": "6 Te at 2.91 to 2.97 Å and 2 Ag at 3.49 Å [ScTe₆ octahedron, angles 83 to 102°]", "Te1": "3 Ag (2 at 2.85 and 1 at 2.92 Å), 1 Sc at 2.91 Å and 2 Sr at 3.35 Å", "Te2": "1 Ag at 2.80 Å, 2 Sc at 2.97 Å and 3 Sr (2 at 3.40 and 1 at 3.77 Å)", "Te3": "3 Sc (1 at 2.94 and 2 at 2.96 Å) and 2 Sr at 3.30 Å"}, "lowest_mixture_of_other_formulas": [{"formula": "SrSc2Te4", "space_group": "Pnma", "share_of_atoms": 0.583, "formation_energy_eV_per_atom": -1.62, "structure_is_from": "the Materials Project"}, {"formula": "Ag2Te", "space_group": "P2_1/c", "share_of_atoms": 0.25, "formation_energy_eV_per_atom": -0.081, "structure_is_from": "the Materials Project"}, {"formula": "SrTe", "space_group": "Fm-3m", "share_of_atoms": 0.167, "formation_energy_eV_per_atom": -2.04, "structure_is_from": "the Materials Project"}], "energy_above_that_mixture_meV_per_atom": -12}, "structure": {"cell": {"a": 14.368, "b": 4.301, "c": 11.276}, "sites": [["Ag", "4c", 0.0075, 0.25, 0.0859], ["Sr", "4c", 0.2756, 0.25, 0.5511], ["Sc", "4c", 0.4871, 0.25, 0.8296], ["Te", "4c", 0.1172, 0.25, 0.8683], ["Te", "4c", 0.1451, 0.25, 0.2616], ["Te", "4c", 0.3987, 0.25, 0.0643]], "relaxed_in": "r²SCAN+rVV10", "before_relaxation": {"source": "a calculated one from the Open Quantum Materials Database", "space_group": "Pnma", "cell": {"a": 14.421, "b": 4.306, "c": 11.288}, "sites": [["Ag", "4c", 0.0089, 0.25, 0.0893], ["Sr", "4c", 0.2751, 0.25, 0.553], ["Sc", "4c", 0.4866, 0.25, 0.828], ["Te", "4c", 0.1179, 0.25, 0.8681], ["Te", "4c", 0.1473, 0.25, 0.2637], ["Te", "4c", 0.3998, 0.25, 0.0644]]}}, "notes_on_the_results": {"notes": ["Through its 4 Te, Ag shares edges with 2 Ag, 3 Sr and 2 Sc, and corners with 2 Ag (Ag–Te–Ag 98°), 3 Sr and 1 Sc. Through its 7 Te, Sr shares faces with 2 Sr, edges with 3 Ag and 4 Sc, and corners with 3 Ag, 4 Sr and 6 Sc. Through its 6 Te, Sc shares edges with 2 Ag, 4 Sr and 4 Sc, and corners with 1 Ag and 6 Sr.", "The formation energy is relative to fcc Ag, fcc Sr (ferromagnetic in r²SCAN+rVV10, unlike the real metal; the moments lower that metal by about 8 meV per Sr atom), hcp Sc (ferromagnetic in r²SCAN+rVV10, unlike the real metal; the moments lower that metal by about 40 meV per Sc atom) and trigonal Te.", "The relaxed crystal is itself among the listed phases, one from OQMD.", "No moments survive from a start with parallel spins.", "The band gap is direct, at Γ.", "Its band edges weren't searched for again with spin–orbit coupling, so its gap with that may be too wide."], "on_the_method": {"known_error": "On compounds with a large volume per atom in our tests, it missed measured formation enthalpies by 0.06 eV per atom and volumes by 1.7% on average. Its competing phases and elements may have used any of our builds. Put on one zero, their energies agreed within 0.13 meV per atom in nine of ten, but about one magnetic run in fifty ended in another state."}}, "run_times": {"relaxation_and_ground_state": ["The learned potential PET-MAD, first guess at the structure, which DFT may not use (24 atoms): 12 s on 4 vCPUs (AMD EPYC).", "r²SCAN+rVV10 single point, 2 runs (24 atoms): 26 s (20 k-points) and 45 s (12 k-points, spin-polarised) on 4 vCPUs (AMD EPYC).", "r²SCAN+rVV10 single point, 2 runs (24 atoms): 16 s (64 k-points) and 16 s (56 k-points) on 16 vCPUs (AMD EPYC).", "r²SCAN+rVV10 relaxation (24 atoms, 32 k-points, 5 steps): 28 s on 16 vCPUs (AMD EPYC).", "r²SCAN+rVV10 single point with band energies, 2 runs (24 atoms, 40 k-points): 14 s (bands at 4 k-points) and 37 s (bands at 64 k-points) on 16 vCPUs (AMD EPYC).", "r²SCAN+rVV10+SOC single point with band energies (24 atoms, 20 k-points, bands at 10 k-points): 43 s on 16 vCPUs (AMD EPYC).", "Together these used 47 vCPU-minutes."]}}